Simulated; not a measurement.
{"material": "amorphous Hf₇₉Y₂₁ oxide", "family": "amorphous high-κ oxides", "design": {"base": "Hf", "second": "Y", "second_percent": 21, "third": null, "third_percent": 0, "fourth": null, "fourth_percent": 0, "nitrogen": 0}, "nominal_atomic_percent": {"Hf": 27.29, "O": 65.46, "Y": 7.25}, "method": "One cell of this glass, which learned potentials quenched from the melt and DFT then relaxed. One cell's values scatter about the glass's. Springs kept the hot anions from pairing. So fast a quench leaves more disorder than a real glass has, and the composition may really crystallise or unmix. VASP then calculated the cells in r²SCAN+rVV10 at one k-point, without spin. A cell counts as relaxed if no force is over 0.15 eV/Å. A learned potential proposes how the ions follow a strain or a field, and directions in which it slides are pinned. That can leave one cell's modulus a fifth too high. The moduli are Voigt's averages, an upper bound. Neighbours are counted within 1.32 times the cation's usual distance to its three nearest anions, and their means are over the cations. The mean bond length averages each kind of bond's median. The formation energy is from the elements' crystals and molecules, whose runs had their own cutoff and k-meshes, with no correction. The electrons' responses are plain r²SCAN's. The spectrum is of independent electrons on a finer mesh, with the empty bands raised by HSE06's shift. Tauc's line is fitted where α is 30,000 to 200,000 per cm, and no gap is given where it ends well below the cells' lowest transitions. The index is at 633 nm, from ε∞ in a finite field, with that spectrum's dispersion.", "check_against_measurements": {"summary": "Against measurements on dense films and bulk glasses of oxides and oxynitrides, this method's mean error, and its root-mean-square error in a change, were: density 1% low and 5% (45 cases); Young's modulus 18% low and 21% (29 cases); index 1% high and 3% (34 cases); dielectric constant κ 3% low and 37% (76 cases); Tauc gap 13% low and 23% (31 cases, and 1 with no value). Over amorphous materials of all sorts, they were 1% high and 2% for 50 bond lengths, and 1% high and 13% for 53 coordination numbers. No formation energy or thermal conductivity was compared.", "properties": {"density": {"bar": "met", "least_change_taken_as_resolved": "12%"}, "Young's modulus": {"bar": "missed, with an error in a change of 21% (23% among films), against a bar of 11% and 64% for predicting no change", "least_change_taken_as_resolved": "26%"}, "refractive index": {"bar": "missed, with an error in a change of 4.1% among films, against a bar of 3.5% and 19% for predicting no change", "least_change_taken_as_resolved": "7%"}, "dielectric constant κ": {"bar": "missed, with an error in a change of 37% (45% among films), against a bar of 15% and 90% for predicting no change", "least_change_taken_as_resolved": "57%"}, "Tauc gap": {"bar": "missed, with an error in a change of 23%, against a bar of 9% and 39% for predicting no change", "least_change_taken_as_resolved": "26%"}, "mean bond length": {"bar": "missed, with an error in a change of 2.7% among films, against a bar of 2% and 22% for predicting no change", "least_change_taken_as_resolved": "4%"}, "mean coordination number": {"bar": "missed, with an error in a change of 13% (15% among films), against a bar of 10% and 69% for predicting no change", "least_change_taken_as_resolved": "17%"}}}, "atoms_in_the_cell": {"Hf": 27, "O": 63, "Y": 6}, "density_g_per_cm3": 8.777, "youngs_modulus_gpa": 155.26, "mean_coordination": 6.545, "mean_bond_length_angstrom": 2.16, "formation_energy_ev_per_atom": -3.788, "static_dielectric_constant": 19.835, "refractive_index": 2.071, "tauc_gap_ev": 5.615, "bulk_modulus_gpa": 116.189, "shear_modulus_gpa": 60.777, "electronic_dielectric_constant": 4.17, "hse06_gap_between_levels_at_gamma_ev": 5.666, "failures": [], "structure_from_the_learned_potential": {"cubic_cell_side_angstrom": 10.658, "positions_angstrom": {"Hf": [[10.58, 6.635, 0.51], [9.176, 4.293, 2.555], [10.555, 1.007, 2.29], [2.489, 2.679, 4.8], [1.761, 4.527, 2.426], [5.391, 8.099, 4.642], [3.679, 1.356, 9.714], [7.491, 9.258, 7.104], [8.323, 6.117, 5.156], [7.814, 2.929, 5.067], [5.283, 1.129, 6.214], [2.519, 9.961, 4.058], [10.538, 10.435, 9.037], [2.785, 9.71, 7.348], [10.499, 0.689, 5.55], [10.372, 3.826, 7.154], [7.669, 2.082, 8.407], [5.225, 4.691, 6.622], [7.222, 7.361, 1.78], [10.41, 7.285, 7.36], [3.491, 7.356, 2.086], [6.874, 2.323, 1.138], [5.174, 4.59, 10.253], [1.962, 9.5, 0.432], [10.431, 3.16, 10.497], [5.285, 7.733, 9.598], [5.123, 10.206, 1.258]], "O": [[3.849, 8.604, 0.452], [6.712, 0.39, 7.688], [4.24, 8.797, 8.329], [6.918, 8.64, 3.286], [1.338, 9.915, 2.285], [9.232, 1.679, 4.019], [1.687, 7.47, 1.044], [3.508, 8.764, 5.592], [8.79, 10.229, 5.781], [9.998, 7.275, 5.297], [0.807, 9.561, 4.984], [9.492, 10.067, 2.761], [4.354, 3.192, 5.426], [0.878, 3.233, 8.731], [2.241, 7.658, 3.63], [5.525, 0.993, 10.415], [6.441, 1.59, 4.632], [9.113, 3.619, 8.875], [3.952, 6.17, 9.89], [1.131, 4.72, 0.291], [8.94, 0.871, 9.288], [9.415, 8.964, 7.957], [1.228, 1.145, 3.91], [6.809, 3.237, 9.898], [3.468, 5.395, 1.906], [6.737, 4.712, 5.167], [5.355, 6.78, 2.818], [3.313, 0.458, 0.881], [6.501, 6.152, 0.199], [9.18, 4.93, 0.57], [4.656, 6.232, 5.237], [6.346, 2.844, 6.961], [6.985, 7.863, 8.54], [5.343, 3.605, 1.336], [1.614, 7.999, 7.426], [5.97, 9.872, 5.597], [10.217, 6.428, 9.215], [3.4, 0.724, 5.25], [8.893, 2.352, 1.159], [6.312, 8.771, 0.482], [3.418, 5.136, 7.209], [0.103, 5.835, 2.55], [3.658, 3.35, 9.632], [6.505, 0.654, 2.143], [3.066, 3.0, 2.932], [0.797, 0.16, 7.278], [0.214, 8.93, 10.281], [9.148, 7.706, 1.348], [1.991, 4.713, 4.455], [5.995, 5.224, 8.391], [0.265, 3.15, 2.173], [8.934, 2.279, 6.678], [7.307, 3.457, 2.916], [0.807, 2.578, 5.993], [8.887, 5.606, 7.084], [0.866, 5.485, 7.064], [2.175, 10.468, 9.302], [3.927, 0.88, 7.781], [9.348, 4.325, 4.695], [4.267, 9.287, 3.01], [0.446, 1.153, 0.255], [7.055, 7.591, 5.798], [8.104, 6.048, 3.117]], "Y": [[7.67, 10.551, 3.9], [5.065, 4.45, 3.327], [2.479, 6.508, 5.714], [2.196, 5.043, 8.95], [8.05, 5.611, 9.204], [10.611, 8.182, 3.307]]}}, "structure_relaxed_by_dft": {"cubic_cell_side_angstrom": 10.637, "positions_angstrom": {"Hf": [[10.568, 6.617, 0.507], [9.189, 4.295, 2.573], [10.531, 1.006, 2.271], [2.479, 2.666, 4.792], [1.789, 4.496, 2.388], [5.366, 8.088, 4.636], [3.639, 1.357, 9.692], [7.461, 9.246, 7.086], [8.298, 6.114, 5.156], [7.806, 2.926, 5.053], [5.265, 1.142, 6.208], [2.522, 9.935, 4.028], [10.504, 10.399, 9.012], [2.77, 9.702, 7.305], [10.477, 0.682, 5.526], [10.334, 3.822, 7.125], [7.642, 2.089, 8.399], [5.208, 4.69, 6.627], [7.208, 7.355, 1.78], [10.382, 7.269, 7.346], [3.503, 7.334, 2.052], [6.877, 2.324, 1.144], [5.13, 4.588, 10.285], [1.956, 9.469, 0.42], [10.402, 3.14, 10.464], [5.279, 7.704, 9.556], [5.127, 10.194, 1.225]], "O": [[3.857, 8.592, 0.428], [6.699, 0.403, 7.67], [4.248, 8.787, 8.284], [6.898, 8.634, 3.277], [1.33, 9.881, 2.274], [9.214, 1.689, 4.011], [1.7, 7.442, 1.024], [3.501, 8.735, 5.564], [8.766, 10.212, 5.775], [9.976, 7.265, 5.291], [0.825, 9.533, 4.987], [9.48, 10.048, 2.789], [4.342, 3.169, 5.442], [0.87, 3.224, 8.704], [2.253, 7.63, 3.599], [5.509, 1.003, 10.372], [6.419, 1.606, 4.625], [9.087, 3.618, 8.852], [3.916, 6.172, 9.879], [1.133, 4.701, 0.29], [8.938, 0.9, 9.285], [9.391, 8.949, 7.94], [1.232, 1.138, 3.892], [6.797, 3.271, 9.898], [3.5, 5.365, 1.857], [6.724, 4.708, 5.164], [5.352, 6.759, 2.829], [3.298, 0.443, 0.867], [6.475, 6.136, 0.229], [9.172, 4.896, 0.58], [4.65, 6.218, 5.237], [6.329, 2.865, 6.973], [6.998, 7.843, 8.526], [5.337, 3.579, 1.366], [1.609, 7.987, 7.424], [5.949, 9.866, 5.585], [10.209, 6.396, 9.195], [3.377, 0.705, 5.266], [8.897, 2.302, 1.168], [6.311, 8.75, 0.467], [3.391, 5.121, 7.187], [0.128, 5.815, 2.546], [3.635, 3.347, 9.632], [6.486, 0.663, 2.143], [3.067, 2.971, 2.919], [0.781, 0.174, 7.258], [0.2, 8.895, 10.264], [9.137, 7.683, 1.356], [2.014, 4.696, 4.423], [5.939, 5.261, 8.408], [0.278, 3.134, 2.17], [8.911, 2.263, 6.672], [7.318, 3.462, 2.912], [0.797, 2.577, 5.968], [8.856, 5.602, 7.078], [0.85, 5.476, 7.023], [2.161, 10.422, 9.263], [3.919, 0.883, 7.771], [9.347, 4.323, 4.715], [4.264, 9.265, 2.983], [0.472, 1.147, 0.246], [7.037, 7.591, 5.785], [8.11, 6.047, 3.122]], "Y": [[7.639, 10.539, 3.896], [5.062, 4.437, 3.348], [2.459, 6.497, 5.684], [2.174, 5.055, 8.924], [8.019, 5.584, 9.206], [10.587, 8.154, 3.308]]}}, "run_times": ["melt and quench on the learned potential PET-MAD-S 1.6 (with VASP's single points, to correct its pressure), 6 runs (96 to 104 atoms): 4,569 to 9,060 s each on 4 vCPUs (Intel Xeon).", "r²SCAN+rVV10 relaxation in VASP, 6 runs (96 to 104 atoms): 366 to 579 s each on 16 vCPUs (AMD EPYC, Intel Xeon).", "r²SCAN response to a field in VASP, 4 runs (96 to 101 atoms): 817 to 2,131 s each on 16 vCPUs (AMD EPYC, Intel Xeon).", "r²SCAN+rVV10 force constants in VASP, 4 runs (96 to 101 atoms): 874 to 1,037 s each on 16 vCPUs (AMD EPYC).", "r²SCAN+rVV10 elastic constants in VASP, 6 runs (96 to 104 atoms): 970 to 1,853 s each on 16 vCPUs (AMD EPYC, Intel Xeon).", "HSE06 levels in VASP, 4 runs (96 to 101 atoms): 330 to 650 s each on 16 vCPUs (AMD EPYC, Intel Xeon).", "r²SCAN optical spectrum in VASP, 4 runs (96 to 101 atoms): 441 to 854 s each on 16 vCPUs (AMD EPYC, Intel Xeon)."]}